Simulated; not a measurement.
{"formula": "YAuSi", "space_group": "P6_3/mmc", "property": "surface energy and work function", "of": {"face": "(1 0 -1 0)", "termination": "half a plane of Y, with AuSi at 1.23 Å beneath it as cut"}, "method": {"name": "r²SCAN on a slab", "program": "dft", "known_error": "In our r²SCAN tests, work functions were 0.2 eV too low on average and up to 0.7 (37 faces of 16 crystals), and five elements' mean surface energies within 21% of measurement; compounds' are untested."}, "notes": ["The surface stress is rough: in our test on one face of a metal, it went from 0.8 to 1.9 N/m with the mesh and the thickness.", "The cut leaves half of one plane on each side, and a face that ends in a whole plane can have very different values.", "The cut breaks 17.8 Y–Au (3.16 Å), 17.8 Y–Si (3.16 Å) and 5.9 Au–Si (2.45 Å) bonds per nm², for the two new faces together.", "The slab is bare and stoichiometric. A learned potential (PET-OMat) chose its cut and starting positions, from which r²SCAN relaxed it, with its middle held. A reconstruction may have been missed, and no other thickness was tried.", "The values leave out spin–orbit coupling.", "The remaining notes are on the crystal's structure and ground state.", "A measured crystal that otherwise matches it is reported with a distortion to a lower symmetry, which the calculated one lacks."], "values": {"surface_energy_J_per_m2": 1.72, "work_function_eV": 2.51, "tensile_surface_stress_averaged_over_directions_N_per_m": -0.7, "outer_atoms_move_out_from_slab_middle_A": {"Y": -0.33}}, "structure": {"cell": {"a": 4.247, "c": 7.947}, "sites": [["Y", "2a", 0, 0, 0], ["Au", "2c", "1/3", "2/3", 0.25], ["Si", "2d", "1/3", "2/3", 0.75]], "relaxed_in": "r²SCAN", "starting_structure": "a measured one from the Crystallography Open Database", "slab": {"atoms": 24, "thickness_A": 14.7, "surface_cell": {"a": 4.25, "b": 7.95, "gamma": 90.0}}}, "ground_state": {"method": "r²SCAN", "program": "dft", "energy_above_hull_meV_per_atom": 0, "magnetic_order": "none"}, "notes_on_the_results": {"notes": ["Another cut of this face gives 1.52 J/m².", "The remaining notes are on the crystal's structure and ground state.", "The crystal's relaxation began in space group P6_3mc with 6 atoms in the primitive cell, and ended within 0.03 Å of the higher symmetry of space group P6_3/mmc."]}, "run_times": {"this_property": ["The learned potential PET-OMat, first guess at the structure, which DFT may not use (6 atoms): 7 s on 4 vCPUs (AMD EPYC).", "The learned potential PET-OMat, screening and relaxations of candidate slabs, 3 runs (at most 112 atoms): from 22 s (1 face) to 3.1 min (13 faces) on 16 vCPUs, summing to 4.6 min.", "r²SCAN relaxation in a fixed cell, 5 runs (cell with vacuum): from 11 s (12 atoms, 81 k-points, 4 steps) to 87 s (30 atoms, 36 k-points, 6 steps) on 16 vCPUs (AMD EPYC), summing to 4.7 min.", "r²SCAN single point, 5 runs: from 24 s (12 atoms, 936 k-points) to 74 s (30 atoms, 65 k-points, cell with vacuum) on 16 vCPUs (AMD EPYC), summing to 4.3 min.", "r²SCAN single point, 4 runs: from 19 s (6 atoms, 1,521 k-points) to 1.8 min (6 atoms, 1,625 k-points) on 4 vCPUs (AMD EPYC), summing to 4.5 min.", "Together these used 3.9 vCPU-hours.", "These runs were for 5 cuts of its faces together."]}}